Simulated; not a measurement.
{"formula": "BaTiSi3O9", "space_group": "P-6c2", "property": "the elastic constants, and the bulk, shear and Young's moduli, in a hybrid", "method": {"name": "small strains in a hybrid, starting from the crystal as relaxed in r²SCAN0", "program": "dft", "run_in": "r²SCAN0", "as_run": ["The DFT code strained the relaxed crystal in r²SCAN0. Its stresses are corrected for a coarse k-mesh by runs of r²SCAN."], "in_general": "The crystal is strained slightly along each independent direction, in the hybrid that relaxed it and its own magnetic order. Each cell's atoms are relaxed on a coarse k-mesh, and r²SCAN's change of stress on a fine one corrects for that, except in a magnetic or correlated insulator, or where a strain nearly closes r²SCAN's gap. The moduli are Hill's means at 0 K. The DFT code relaxes the crystal and each strained cell's atoms, and gives the stresses. Our own scripts combine them and fit the constants."}, "notes": ["The DFT code strained the relaxed crystal in r²SCAN0. Its stresses are corrected for a coarse k-mesh by runs of r²SCAN."], "values": {"bulk_modulus_in_GPa": 128, "shear_modulus_in_GPa": 66, "Young's_modulus_in_GPa": 169}, "structure": {"cell": {"a": 6.62, "c": 9.736}, "sites": [["Ba", "2a", 0, 0, 0], ["Ti", "2c", "1/3", "2/3", 0], ["Si", "6k", 0.4485, 0.0442, 0.25], ["O", "6k", 0.4129, 0.2718, 0.25], ["O", "12l", 0.0971, 0.4222, 0.1131]], "relaxed_in": "r²SCAN0", "starting_structure": "a measured one from the Crystallography Open Database"}, "notes_on_the_results": {"notes": ["Elastic constants in GPa (atoms relaxed under strains of about 1%, x along a and y in the plane of a and b): C₁₁ = 208, C₁₂ = 72.3, C₁₃ = 88.5, C₃₃ = 239, C₄₄ = 63.2.", "A polycrystal, by Hill's mean: bulk modulus 128 GPa, shear modulus 65.9 GPa, Young's modulus 169 GPa, Poisson's ratio 0.28.", "Held at r²SCAN0's lattice and not its own, and with its atoms relaxed, r²SCAN gives a bulk modulus of 129 GPa and a shear modulus of 61.7 GPa."]}, "run_times": {"this_calculation": ["r²SCAN relaxation in a fixed cell for the elastic constants, 5 runs (28 atoms, 75 k-points): from 19 s (5 steps) to 42 s (6 steps) on 16 vCPUs, summing to 2.3 min.", "r²SCAN0 relaxation in a fixed cell for the elastic constants, 4 runs (28 atoms, 18 k-points): from 29 s (3 steps) to 82 s (4 steps) on 16 vCPUs, summing to 3.6 min.", "r²SCAN single point for the elastic constants, 6 runs (28 atoms): from 10 s (18 k-points) to 14 s (75 k-points) on 4 vCPUs (AMD EPYC), summing to 71 s.", "r²SCAN single point for the elastic constants, 2 runs (28 atoms, 75 k-points): 17 to 19 s each on 16 vCPUs (Intel Xeon).", "Together these used 1.8 vCPU-hours."]}}